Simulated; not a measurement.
{"formula": "SrLaCoO4", "space_group": "I4mm", "property": "band gap", "method": {"name": "HSE06, without phonons or spin–orbit coupling, but for the values that name the coupling", "program": "dft", "known_error": "In our tests on eight compounds of Cr, Fe, Co or Ni without moments, HSE06's gap was always wider than the measured one, by 0.5 to 2.3 eV, about as much as it lay above plain r²SCAN's."}, "notes": ["If this gap lies between the filled and the empty d levels of Co, HSE06 may overstate it, since in pyrite it sets such levels over 1 eV farther apart than GW does (Zhang and Jiang, 2021, Front. Chem. 9, 747972).", "HSE06's band edges were sought on its k-mesh, at points where the ground state's bands lie at or near their edges, and where its own levels pointed to a narrower gap. So a place that symmetry doesn't fix is usually taken from those bands, and is only rough.", "Coordinates of k are in the reciprocal axes of the conventional cell."], "values": {"band_gap_eV": 2.72, "gap_type": "indirect", "valence_top_at": "near k = (0.44, 0.44, 0.5)", "conduction_bottom_at": "Γ", "least_direct_gap_eV": 2.98, "least_direct_gap_at": "zone-boundary point k = (0, 0, 1)", "band_gap_with_spin_orbit_eV": 2.71}, "structure": {"cell": {"a": 3.801, "c": 12.308}, "sites": [["Sr", "2a", 0, 0, 0], ["La", "2a", 0, 0, 0.2797], ["Co", "2a", 0, 0, 0.6352], ["O", "2a", 0, 0, 0.4755], ["O", "2a", 0, 0, 0.7988], ["O", "4b", 0, 0.5, 0.1455]], "relaxed_in": "r²SCAN+U (U = 2.3 eV on Co)", "starting_structure": "a calculated one from the Materials Project"}, "ground_state": {"method": "r²SCAN+U", "program": "dft", "energy_above_hull_meV_per_atom": 6, "band_gap_eV": 1.45, "magnetic_order": "none"}, "notes_on_the_results": {"notes": ["The gap with spin–orbit coupling is HSE06's, less the 0.01 eV that the coupling takes from the gap in r²SCAN on this structure.", "The remaining notes are on the crystal's structure and ground state.", "The crystal lies 6 meV per atom above another structure of this formula, one from our own calculations in space group C2/m."]}, "run_times": {"this_property": ["HSE06 single point with band energies (7 atoms, 147 k-points, bands at 6 k-points): 29 s on 16 vCPUs (AMD EPYC).", "r²SCAN single point, 2 runs (7 atoms): 7 s (100 k-points) and 10 s (400 k-points) on 4 vCPUs (AMD EPYC).", "r²SCAN single point with band energies, 2 runs (7 atoms, 243 k-points): 9 s (bands at 18 k-points) and 15 s (bands at 128 k-points) on 4 vCPUs (AMD EPYC).", "r²SCAN+SOC single point with band energies (7 atoms, 147 k-points, with a search for the band edges over many further k-points): 14 s on 16 vCPUs (AMD EPYC).", "Together these used 14 vCPU-minutes.", "Of these, the runs added for a hybrid functional (methods run: HSE06) used 7.7 vCPU-minutes.", "Of these, the runs added for a study of the band edges with spin–orbit coupling (methods run: r²SCAN, r²SCAN+SOC) used 6.5 vCPU-minutes.", "A calculation may also rest on runs that weren't added for it."]}}